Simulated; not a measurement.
{"formula": "La6C2NCl3", "space_group": "C2/m", "property": "relaxed structure and formation energy", "method": {"name": "r²SCAN", "program": "dft", "known_error": "On compounds other than oxides and halides in our tests, it missed measured formation enthalpies by 0.06 eV per atom and volumes by 1.6% on average. Its competing phases and elements may have used any of our builds. Put on one zero, their energies agreed within 0.13 meV per atom in nine of ten, but about one magnetic run in fifty ended in another state."}, "notes": ["A learned potential took the relaxation's first steps, and DFT finished it. No distortion of lower symmetry was looked for, except any that an order of spins or orbitals brings, so the crystal may be unstable against one.", "The hull is built from a list of measured and predicted phases of these elements, in the same method. Most of those were relaxed by a learned potential and then loosely by DFT, which in a few left the potential's cell as it was.", "The states at the Fermi level are averaged over about 0.1 eV.", "A label such as La1 counts that element's sites, in the structure's order.", "The formation energy is relative to double hcp La, graphite, N₂ molecules and Cl₂ molecules.", "Our list of phases has no other structure of this formula, so none was compared."], "structure": {"cell": {"a": 6.611, "b": 11.449, "c": 7.642, "beta": 106.77}, "sites": [["La", "4i", 0.2659, 0, 0.8075], ["La", "8j", 0.229, 0.165, 0.1919], ["C", "4g", 0, 0.3337, 0], ["N", "2a", 0, 0, 0], ["Cl", "2d", 0, 0.5, 0.5], ["Cl", "4h", 0, 0.1696, 0.5]], "relaxed_in": "r²SCAN", "before_relaxation": {"source": "a calculated one from the Alexandria database", "space_group": "C2/m", "cell": {"a": 6.61, "b": 11.45, "c": 7.657, "beta": 106.73}, "sites": [["La", "4i", 0.2662, 0, 0.8078], ["La", "8j", 0.229, 0.1651, 0.1917], ["C", "4g", 0, 0.3337, 0], ["N", "2a", 0, 0, 0], ["Cl", "2d", 0, 0.5, 0.5], ["Cl", "4h", 0, 0.1696, 0.5]]}}, "values": {"formation_energy_eV_per_atom": -1.472, "energy_above_hull_meV_per_atom": 0, "cohesive_energy_eV_per_atom": 5.43, "band_gap_eV": 0.0, "states_at_fermi_level_per_eV_per_atom": 0.41, "unenhanced_sommerfeld_coefficient_mJ_per_K2_per_mol_of_atoms": 0.97, "density_g_per_cm3": 5.86, "volume_Å3_per_atom": 23.07, "magnetic_order": "none", "dimensions_of_bonding": 3, "is_polar": false, "nearest_neighbours_Å": {"La–N": 2.59, "La–C": 2.62, "La–Cl": 3.14}, "neighbours": {"La1": "1 N at 2.60 Å, 2 C at 2.62 Å, 3 Cl at 3.16 Å and 9 La at 3.56 to 3.84 Å [LaNC₂Cl₃ octahedron, angles 75 to 96°]", "La2": "1 N at 2.59 Å, 2 C at 2.62 Å, 3 Cl (1 at 3.14 and 2 at 3.15 Å) and 9 La at 3.56 to 3.84 Å [LaNC₂Cl₃ octahedron, angles 74 to 96°]", "C": "6 La at 2.62 Å", "N": "6 La (4 at 2.59 and 2 at 2.60 Å)", "Cl1": "6 La (4 at 3.14 and 2 at 3.16 Å)", "Cl2": "6 La (4 at 3.15 and 2 at 3.16 Å)"}, "lowest_mixture_of_other_formulas": [{"formula": "La8C3NCl4", "space_group": "R-3m", "share_of_atoms": 0.667, "formation_energy_eV_per_atom": -1.418, "structure_is_from": "Alexandria"}, {"formula": "La4CNCl2", "space_group": "P2/m", "share_of_atoms": 0.333, "formation_energy_eV_per_atom": -1.572, "structure_is_from": "Alexandria"}], "energy_above_that_mixture_meV_per_atom": -3}, "notes_on_the_results": {"notes": ["Through its 2 C, 1 N and 3 Cl, each La shares edges with 12 La, and corners with 6 La (La–N/C/Cl–La 178 to 180°).", "The relaxed crystal is itself among the listed phases, one from Alexandria.", "No lower state came from starting with parallel or opposed spins. The first, coarse run had moments, which died in the relaxation."]}, "run_times": {"relaxation_and_ground_state": ["The learned potential PET-MAD, first guess at the structure, which DFT may not use (12 atoms): 12 s on 4 vCPUs (AMD EPYC).", "r²SCAN single point, 3 runs (12 atoms): from 22 s (128 k-points, light settings) to 30 s (108 k-points, light settings) on 4 vCPUs (Intel Xeon), summing to 79 s.", "r²SCAN single point, 9 runs: from 11 s (12 atoms, 108 k-points, spin-polarised, light settings) to 39 s (12 atoms, 360 k-points) on 16 vCPUs (Intel Xeon), summing to 3.3 min.", "r²SCAN relaxation, 2 runs (12 atoms, 180 k-points, spin-polarised, 5 steps): 72 s each on 16 vCPUs (Intel Xeon).", "r²SCAN single point with band energies (12 atoms, 180 k-points, bands at 227 k-points): 25 s on 16 vCPUs (Intel Xeon).", "Together these used 1.7 vCPU-hours."]}}